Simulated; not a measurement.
{"formula": "C9H10ClNO3S", "space_group": "P-1", "property": "relaxed structure and formation energy", "method": {"name": "r²SCAN+rVV10", "program": "dft", "known_error": "On molecular and organic crystals with hydrogen in our tests, none with a Hubbard U, it put 14 formation energies 0.1 eV per atom below their measured enthalpies, and made volumes 5% too small, on average. Its competing phases and elements may have used any of our builds. Put on one zero, their energies agreed within 0.13 meV per atom in nine of ten, but about one magnetic run in fifty ended in another state."}, "notes": ["The hull is built from a list of measured and predicted phases of these elements, in the same method. Most of those were relaxed by a learned potential and then loosely by DFT, which in a few left the potential's cell as it was.", "The formation energy leaves out zero-point energy, which matters with so much hydrogen, and in our tests those of compounds rich in N–H bonds lay 0.06 to 0.19 eV per atom below their measured enthalpies.", "The cohesive energy is relative to free atoms, and not to free molecules.", "An organic compound can lie far above the hull and still keep, since its bonds change only over high barriers.", "The groups are judged by their atoms' distances, and leave out bonds to metals.", "A label such as C1 counts that element's sites, in the structure's order.", "The formation energy is relative to graphite, H₂ molecules, O₂ molecules, N₂ molecules, orthorhombic S₈ and Cl₂ molecules.", "Our list of phases has no other structure of this formula, so none was compared.", "In a crystal of molecules, the gap in r²SCAN+rVV10 was typically 35 to 45% narrower than by G₀W₀ in our tests."], "structure": {"cell": {"a": 7.267, "b": 7.343, "c": 10.415, "alpha": 92.82, "beta": 109.84, "gamma": 103.5}, "sites": [["C", "2i", -0.0069, 0.229, 0.4577], ["C", "2i", 0.0125, 0.3607, 0.6791], ["C", "2i", 0.1084, 0.3245, 0.5888], ["C", "2i", 0.1993, 0.6967, 0.3581], ["C", "2i", 0.2171, 0.8276, 0.5829], ["C", "2i", 0.2741, 0.1831, 0.9431], ["C", "2i", 0.3102, 0.7897, 0.4921], ["C", "2i", 0.3115, 0.6646, 0.2658], ["C", "2i", 0.2988, 0.0547, 0.0529], ["H", "2i", 0.0663, 0.1989, 0.3873], ["H", "2i", 0.1295, 0.3448, 0.0272], ["H", "2i", 0.2342, 0.6824, 0.1594], ["H", "2i", 0.2182, 0.9105, 0.0025], ["H", "2i", 0.272, 0.3723, 0.6231], ["H", "2i", 0.3076, 0.9028, 0.6853], ["H", "2i", 0.3314, 0.5214, 0.2639], ["H", "2i", 0.4615, 0.764, 0.3027], ["H", "2i", 0.4743, 0.8344, 0.525], ["H", "2i", 0.4596, 0.0635, 0.1005], ["O", "2i", 0.0746, 0.6104, 0.8904], ["O", "2i", 0.3345, 0.1536, 0.8505], ["O", "2i", 0.3705, 0.5639, 0.8398], ["N", "2i", 0.1838, 0.3249, 0.9508], ["S", "2i", 0.1719, 0.4863, 0.842], ["Cl", "2i", 0.2092, 0.1037, 0.1873]], "relaxed_in": "r²SCAN+rVV10", "before_relaxation": {"source": "a measured one from the Crystallography Open Database", "space_group": "P-1", "cell": {"a": 7.444, "b": 7.52, "c": 10.519, "alpha": 93.64, "beta": 109.72, "gamma": 102.52}, "sites": [["C", "2i", 0.0062, 0.232, 0.4612], ["C", "2i", 0.0187, 0.3574, 0.6802], ["C", "2i", 0.1168, 0.3263, 0.5919], ["C", "2i", 0.1844, 0.7012, 0.358], ["C", "2i", 0.1944, 0.8259, 0.5778], ["C", "2i", 0.2773, 0.1877, 0.9437], ["C", "2i", 0.2891, 0.7927, 0.4905], ["C", "2i", 0.2974, 0.6716, 0.2685], ["C", "2i", 0.3027, 0.0673, 0.0539], ["H", "2i", 0.068, 0.2084, 0.4008], ["H", "2i", 0.134, 0.34, 0.001], ["H", "2i", 0.2241, 0.6847, 0.1766], ["H", "2i", 0.2407, 0.9404, 0.011], ["H", "2i", 0.2532, 0.3679, 0.62], ["H", "2i", 0.2682, 0.8892, 0.6653], ["H", "2i", 0.3181, 0.55, 0.2704], ["H", "2i", 0.4226, 0.761, 0.301], ["H", "2i", 0.4259, 0.8321, 0.5206], ["H", "2i", 0.4426, 0.0776, 0.0984], ["O", "2i", 0.0749, 0.6014, 0.8898], ["O", "2i", 0.3385, 0.1575, 0.8538], ["O", "2i", 0.3614, 0.5555, 0.8397], ["N", "2i", 0.1854, 0.3255, 0.9482], ["S", "2i", 0.1711, 0.481, 0.8425], ["Cl", "2i", 0.2063, 0.1149, 0.1809]]}}, "values": {"formation_energy_eV_per_atom": -0.287, "energy_above_hull_meV_per_atom": 267, "cohesive_energy_eV_per_atom": 4.71, "band_gap_eV": 3.94, "gap_is_direct": true, "least_direct_gap_eV": 3.94, "density_g_per_cm3": 1.63, "volume_Å3_per_atom": 10.07, "magnetic_order": "none", "covalent_groups_of_non_metals_per_formula_unit": {"C9H10ClNO3S": 1}, "dimensions_of_bonding": 0, "is_polar": false, "nearest_neighbours_Å": {"H–N": 1.02, "C–H": 1.08, "C–O": 1.22, "C–C": 1.38, "O–S": 1.43, "C–Cl": 1.79}, "neighbours": {"C1, C3, C5 and C7": "1 H at 1.08 Å and 2 C at 1.38 to 1.40 Å (C–C–C 119 to 122°)", "C2": "2 C at 1.40 Å (122° apart) and 1 S at 1.76 Å", "C4": "3 C (2 at 1.40 and 1 at 1.50 Å)", "C6": "1 O at 1.22 Å, 1 N at 1.37 Å and 1 C at 1.51 Å", "C8": "3 H at 1.09 Å and 1 C at 1.50 Å", "C9": "2 H at 1.09 Å (109° apart), 1 C at 1.51 Å and 1 Cl at 1.79 Å (C–C–Cl 116°)", "H1, H3, H4, H5, H6, H7, H8, H9 and H10": "1 C at 1.08 to 1.09 Å", "H2": "1 N at 1.02 Å, facing 1 O at 2.03 Å (N–H···O 156°)", "O1 and O3": "1 S at 1.43 to 1.44 Å", "O2": "1 C at 1.22 Å", "N": "1 H at 1.02 Å, 1 C at 1.37 Å and 1 S at 1.68 Å (C–N–S 122°)", "S": "2 O at 1.43 and 1.44 Å (119° apart), 1 N at 1.68 Å and 1 C at 1.76 Å", "Cl": "1 C at 1.79 Å"}, "lowest_mixture_of_other_formulas": [{"formula": "H2O", "space_group": "R-3", "share_of_atoms": 0.36, "formation_energy_eV_per_atom": -1.067, "structure_is_from": "the Materials Project"}, {"formula": "C", "share_of_atoms": 0.36}, {"formula": "NH4Cl", "space_group": "P-43m", "share_of_atoms": 0.24, "formation_energy_eV_per_atom": -0.706, "structure_is_from": "the Materials Project"}, {"formula": "S", "share_of_atoms": 0.04}], "energy_above_that_mixture_meV_per_atom": 267}, "measured": ["Measured at 299 K: a = 7.444 Å, b = 7.520 Å, c = 10.519 Å, α = 93.64°, β = 109.72° and γ = 102.52° (Shakuntala et al., Acta Crystallographica E, 2011; COD 2229359). The relaxed volume is 6.0% smaller. In the measured cell, the relaxed fractional coordinates put every atom but H within 0.16 Å of its measured place, and every H within 0.35 Å. A measured place of H is often rough, above all where it was found with X-rays, which hardly see H and put it too near the atom that it is bonded to."], "notes_on_the_results": {"notes": ["DFT reaches this structure both by itself and after a learned potential has taken the relaxation's first steps. No distortion of lower symmetry was looked for, except any that an order of spins or orbitals brings, so the crystal may be unstable against one.", "Its volume ends 6% smaller than in the measured structure from which it began. The calculation leaves out thermal and zero-point expansion.", "The strongest bonds, judged by their lengths, form separate C₉H₁₀O₃NSCl groups, and the shortest contact between those is H–O at 2.03 Å. Between atoms other than H it is C–O at 2.94 Å.", "No moments survive from a start with parallel spins.", "The band gap is direct, at the zone-boundary point k = (−0.5, 0.5, 0.5). The valence bands are as high at the zone-boundary point k = (0, 0.5, −0.5), to within 0.01 eV. Here k is in the reciprocal axes of the conventional cell."]}, "run_times": {"relaxation_and_ground_state": ["The learned potential PET-MAD, first guess at the structure, which DFT may not use (50 atoms): 38 s on 4 vCPUs (AMD EPYC).", "r²SCAN+rVV10 single point, 2 runs (50 atoms, 18 k-points, spin-polarised): 9 s each on 16 vCPUs (AMD EPYC).", "r²SCAN+rVV10 relaxation, 4 runs (50 atoms): from 17 s (90 k-points, 2 steps) to 25 s (18 k-points, 10 steps) on 16 vCPUs (AMD EPYC), summing to 86 s.", "r²SCAN+rVV10 single point with band energies, 3 runs (50 atoms, 18 k-points): from 11 s (bands at 53 k-points) to 17 s (bands at 91 k-points) on 16 vCPUs (AMD EPYC), summing to 40 s.", "Together these used 41 vCPU-minutes."]}}